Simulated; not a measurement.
{"formula": "RbIn2NpCl6", "space_group": "R3", "property": "refractive index and optical absorption", "method": {"name": "r²SCAN+rVV10 by independent particles, moved to HSE06's gap, without excitons, local fields, phonons or spin–orbit coupling", "program": "dft", "known_error": "We have no test on magnets, and in our tests on 54 other crystals with direct gaps over 1.2 eV, it missed the refractive index measured below the gap by 3% on average."}, "notes": ["In a magnet one shift for all transitions is crude, and those within an ion's own shell, which colour many such crystals, are missing. With Np, spin–orbit coupling could lower the edge by anything from almost nothing to about 1.2 eV, and no value from this spectrum is corrected for that. If p, d or f levels of Np form a band edge, spin–orbit coupling mixes them, which can brighten a weak or forbidden transition, though not one that parity forbids, and can shrink the spread between polarisations. r²SCAN+rVV10 misplaces the f levels of Np, so the transitions from or to them are unreliable.", "Spin–orbit coupling, which is left out, splits a partly filled f shell, and may change the gap and this spectrum markedly.", "The onsets share the error of HSE06's gap. We have no test on such magnets, and in our tests on four magnetic dioxides of actinides HSE06 missed the measured gap by 0.3 eV on average.", "Coordinates of k are in the reciprocal axes of the conventional cell.", "The remaining notes are on the crystal's structure and ground state.", "A partly filled 5f shell has several states in r²SCAN, and a calculation can end in one that is up to 0.1 eV per atom above the lowest, with another gap and another ranking of the magnetic orders.", "The ground state's moments on neptunium are the spins alone, without the orbital moments that spin–orbit coupling brings. The real moments on neptunium, and their order, may be quite different, or they may vanish.", "r²SCAN puts the filled 5f levels of neptunium too high and the empty ones too low, so the real gap may be much wider than r²SCAN's, as it was by 1.5 to 2 eV in our tests of three dioxides.", "r²SCAN+rVV10 can choose the wrong magnetic order, or give one to a crystal that really has none."], "caution": "Some of these results are doubtful; see the notes after them.", "structure": {"cell": {"a": 8.022, "c": 17.423}, "sites": [["Rb", "3a", 0, 0, 0], ["In", "3a", 0, 0, 0.2456], ["In", "3a", 0, 0, 0.7622], ["Np", "3a", 0, 0, 0.5308], ["Cl", "9b", 0.0754, 0.3355, 0.1258], ["Cl", "9b", 0.088, 0.68, 0.3067]], "relaxed_in": "r²SCAN+rVV10", "starting_structure": "a calculated one from the Alexandria database"}, "values": {"refractive_index_at_long_wavelengths": 1.82, "electronic_permittivity": 3.31, "refractive_index_at_589_nm": 1.86, "refractive_index_at_589_nm_by_polarisation": {"across c": 1.86, "along c": 1.87}, "birefringence_at_long_wavelengths": 0.007, "birefringence_at_589_nm": 0.011, "abbe_number": 27, "onset_of_direct_absorption_at_1_per_μm_eV": 4.32, "onset_above_band_gap_eV": 0.77, "onset_of_direct_absorption_at_10_per_μm_eV": 5.02, "direct_absorption_at_589_nm_per_μm": 0, "efficiency_of_an_ideal_solar_cell_0.5_μm_thick_by_direct_absorption_percent": 0.2}, "ground_state": {"method": "r²SCAN+rVV10", "program": "dft", "energy_above_hull_meV_per_atom": 87, "magnetic_order": "ferromagnetic", "kind_of_order_is_decided_in_this_method": false}, "notes_on_the_results": {"notes": ["Every transition is moved up by 1.68 eV, which makes the least direct gap 3.61 eV, as in HSE06. The band gap in HSE06 is 3.56 eV, and without phonons nothing is absorbed between the two.", "The transition across r²SCAN+rVV10's least direct gap, at the zone-boundary point k = (0, 0, 1.5), is forbidden or nearly so: its Kane energy 2|p|²/m is under 0.01 eV. The first transition at that point whose mean Kane energy is 1 eV or more lies 2.48 eV higher.", "Direct absorption that is under 1 per μm, but can still matter in a thick piece, begins at the least direct gap of 3.61 eV.", "Some polarisation reaches 1 per μm at 3.61 eV, but from 3.91 to 4.27 eV none does, and only at 4.48 eV do they all. By axis, it is first reached at 4.48 eV across c and 3.61 eV along c. In between, the strongest absorption falls back to 0.00 per μm, at 4.10 eV.", "Up to 11 eV, the mean ε₂, smoothed by 0.1 eV, has peaks of 4.8 at 6.1 eV and 4.5 at 7.6 eV.", "A weaker band lies below the main absorption, and the onset at 1 per μm may be either's.", "The remaining notes are on the crystal's structure and ground state.", "The crystal's relaxation moved far from the starting structure.", "The magnetic order is undecided, since the lowest states are too close to rank with confidence. The spins lie 7.4 Å or more apart and hardly couple, so they would be paramagnetic at all but the lowest temperatures."]}, "run_times": {"this_property": ["HSE06 single point with band energies, 2 runs (10 atoms, 3×3×3 k-mesh, bands at 6 k-points, spin-polarised): 4.5 to 5.8 min each on 16 vCPUs (Intel Xeon).", "PBEsol+U single point, 3 runs (10 atoms, 2×2×2 k-mesh, spin-polarised): 10 to 41 s each on 4 vCPUs (Intel Xeon), summing to 77 s.", "PBEsol+U search for the lowest filling of the orbitals (10 atoms, 2×2×2 k-mesh, spin-polarised, light settings): 35 s on 4 vCPUs (Intel Xeon).", "r²SCAN+rVV10 single point with independent-particle optics, 2 runs (10 atoms, 162 k-points, spin-polarised): 1.7 min (1 k-point for the optics, 32 empty bands) and 9.6 min (69 empty bands, k·p interpolation between the k-points) on 16 vCPUs (Intel Xeon).", "Together these used 5.9 vCPU-hours."]}}